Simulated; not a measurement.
{"formula": "NdTe2", "space_group": "P4/nmm", "property": "formation and cohesive energy", "units": {"formation energy": "eV per atom"}, "notes": ["These energies are for 0 K, without zero-point motion, and without spin–orbit coupling unless their method names it.", "The starting structure is a calculated one from the Materials Project, with 6 atoms in the primitive cell.", "Our PAW files hold the 4f electrons of Nd in the core, as those of a trivalent ion, so its 4f moments and levels are left out unless a method treats that shell by name.", "A method without structure_from relaxed the crystal itself. Its time sums all of its runs on this crystal, with any search of magnetic orders. A method with structure_from starts from that ground state, whose runs its time leaves out, and so does one with relaxed_again_from, which then relaxes the crystal by its own method. Runs on elements and free atoms, which many crystals share, are mostly left out too. Machines differ, so like runs' times can differ severalfold. K-points are counted before symmetry."], "calculated": {"the local density approximation": [{"method": "LDA", "program": "our DFT code", "notes": ["Its PAW files were made for PBE, and in tests two programs' LDA formation energies typically differed by 0.01 eV per atom, and by 0.02 in oxides."], "values": {"formation energy": -1.303}, "vCPU_hours": 0.094, "longest_run": "Our DFT code, LDA relaxation (6 atoms, 512 k-points, 4 steps): 21 s on 4 vCPUs (AMD EPYC)"}], "GGAs": [{"method": "AM05", "program": "VASP 6.6.1", "values": {"formation energy": -1.272}}, {"method": "BLYP", "program": "our DFT code", "values": {"formation energy": -1.211}, "vCPU_hours": 0.1, "longest_run": "Our DFT code, BLYP relaxation (6 atoms, 432 k-points, 4 steps): 21 s on 4 vCPUs (AMD EPYC)"}, {"method": "PBE", "program": "VASP 6.6.1", "values": {"formation energy": -1.259}}, {"method": "PBE", "program": "our DFT code", "values": {"formation energy": -1.257}, "vCPU_hours": 0.098, "longest_run": "Our DFT code, PBE relaxation (6 atoms, 486 k-points, 4 steps): 23 s on 4 vCPUs (AMD EPYC)"}, {"method": "PBEsol", "program": "our DFT code", "values": {"formation energy": -1.288}, "vCPU_hours": 0.1, "longest_run": "Our DFT code, PBEsol relaxation (6 atoms, 486 k-points, 5 steps): 26 s on 4 vCPUs (AMD EPYC)"}, {"method": "PBEsol", "program": "VASP 6.6.1", "values": {"formation energy": -1.289}}, {"method": "revPBE", "program": "our DFT code", "values": {"formation energy": -1.239}, "vCPU_hours": 0.11, "longest_run": "Our DFT code, revPBE relaxation (6 atoms, 486 k-points, 4 steps): 23 s on 4 vCPUs (AMD EPYC)"}, {"method": "RPBE", "program": "our DFT code", "values": {"formation energy": -1.215}, "vCPU_hours": 0.099, "longest_run": "Our DFT code, RPBE relaxation (6 atoms, 486 k-points, 4 steps): 23 s on 4 vCPUs (AMD EPYC)"}], "GGAs with dispersion forces": [{"method": "BEEF-vdW", "program": "VASP 6.6.1", "values": {"formation energy": -1.236}}, {"method": "optB86b-vdW", "program": "VASP 6.6.1", "values": {"formation energy": -1.308}}, {"method": "optB88-vdW", "program": "VASP 6.6.1", "values": {"formation energy": -1.306}}, {"method": "PBE+D3", "program": "our DFT code", "values": {"formation energy": -1.307}, "vCPU_hours": 0.1, "longest_run": "Our DFT code, PBE+D3 relaxation (6 atoms, 486 k-points, 5 steps): 27 s on 4 vCPUs (AMD EPYC)"}, {"method": "rev-vdW-DF2", "program": "VASP 6.6.1", "values": {"formation energy": -1.301}}, {"method": "revPBE+D3", "program": "our DFT code", "values": {"formation energy": -1.33}, "vCPU_hours": 0.11, "longest_run": "Our DFT code, revPBE+D3 relaxation (6 atoms, 486 k-points, 5 steps): 28 s on 4 vCPUs (AMD EPYC)"}, {"method": "rVV10", "program": "VASP 6.6.1", "values": {"formation energy": -1.224}}, {"method": "vdW-DF-cx", "program": "VASP 6.6.1", "values": {"formation energy": -1.316}}, {"method": "vdW-DF2", "program": "VASP 6.6.1", "values": {"formation energy": -1.216}}, {"method": "vdW-DF3-opt2", "program": "VASP 6.6.1", "values": {"formation energy": -1.303}}], "meta-GGAs": [{"method": "LAK", "program": "VASP 6.6.1", "values": {"formation energy": -1.304}}, {"method": "MS2", "program": "VASP 6.6.1", "values": {"formation energy": -1.352}}, {"method": "revTPSS", "program": "VASP 6.6.1", "notes": ["In our tests this functional took one or more elements, which it isn't run on, to energies that seem too low by over 0.1 eV per atom. A compound could do the same."], "values": {"formation energy": -1.363}}, {"method": "r²SCAN", "program": "our DFT code", "values": {"formation energy": -1.47}}, {"method": "r²SCAN", "program": "VASP 6.6.1", "values": {"formation energy": -1.473}}, {"method": "r²SCAN+D3", "program": "our DFT code", "values": {"formation energy": -1.498}, "vCPU_hours": 0.2, "longest_run": "Our DFT code, r²SCAN+D3 relaxation (6 atoms, 486 k-points, 4 steps): 27 s on 16 vCPUs (Intel Xeon)"}, {"method": "r²SCAN+D4", "program": "our DFT code", "values": {"formation energy": -1.49}, "vCPU_hours": 0.12, "longest_run": "Our DFT code, r²SCAN+D4 single point with band energies (6 atoms, 216 k-points, bands at 126 k-points): 11 s on 4 vCPUs (AMD EPYC)"}, {"method": "r²SCAN+rVV10", "program": "our DFT code", "values": {"formation energy": -1.494}}, {"method": "r²SCAN-L", "program": "VASP 6.6.1", "notes": ["In our tests this functional took one or more elements, which it isn't run on, to energies that seem too low by over 0.1 eV per atom. A compound could do the same."], "values": {"formation energy": -1.4}}, {"method": "SCAN", "program": "VASP 6.6.1", "values": {"formation energy": -1.414}}, {"method": "r²SCAN+rVV10, corrected for spin–orbit coupling", "program": "our DFT code", "structure_from": "r²SCAN+rVV10", "spin_orbit_shift_from": {"formation energy": "r²SCAN+SOC in VASP"}, "values": {"formation energy": -1.48}}, {"method": "r²SCAN, corrected for spin–orbit coupling", "program": "our DFT code", "structure_from": "r²SCAN", "spin_orbit_shift_from": {"formation energy": "r²SCAN+SOC in VASP"}, "values": {"formation energy": -1.456}}], "hybrid functionals": [{"method": "B3LYP", "program": "our DFT code", "values": {"formation energy": -1.378}, "vCPU_hours": 0.9, "longest_run": "Our DFT code, B3LYP relaxation (6 atoms, 64 k-points, 5 steps): 3.0 min on 16 vCPUs (Intel Xeon)"}, {"method": "HSE06", "program": "our DFT code", "values": {"formation energy": -1.468}, "vCPU_hours": 0.74, "longest_run": "Our DFT code, HSE06 relaxation (6 atoms, 64 k-points, 4 steps): 2.0 min on 16 vCPUs (Intel Xeon)"}, {"method": "HSE06+D3", "program": "our DFT code", "values": {"formation energy": -1.558}, "vCPU_hours": 0.75, "longest_run": "Our DFT code, HSE06+D3 relaxation (6 atoms, 64 k-points, 5 steps): 2.2 min on 16 vCPUs (Intel Xeon)"}, {"method": "HSEsol", "program": "our DFT code", "values": {"formation energy": -1.494}, "vCPU_hours": 0.57, "longest_run": "Our DFT code, HSEsol relaxation (6 atoms, 64 k-points, 5 steps): 1.7 min on 16 vCPUs (AMD EPYC)"}, {"method": "PBE0", "program": "our DFT code", "values": {"formation energy": -1.48}, "vCPU_hours": 0.48, "longest_run": "Our DFT code, PBE0 relaxation (6 atoms, 64 k-points, 4 steps): 84 s on 16 vCPUs (AMD EPYC)"}, {"method": "r²SCAN0", "program": "our DFT code", "values": {"formation energy": -1.603}, "vCPU_hours": 0.64, "longest_run": "Our DFT code, r²SCAN0 relaxation (6 atoms, 64 k-points, 4 steps): 2.0 min on 16 vCPUs (AMD EPYC)"}, {"method": "r²SCANh", "program": "our DFT code", "values": {"formation energy": -1.527}, "vCPU_hours": 0.53, "longest_run": "Our DFT code, r²SCANh relaxation (6 atoms, 64 k-points, 4 steps): 94 s on 16 vCPUs (AMD EPYC)"}, {"method": "HSE06, corrected for spin–orbit coupling", "program": "our DFT code", "structure_from": "HSE06", "spin_orbit_shift_from": {"formation energy": "r²SCAN+SOC in VASP"}, "values": {"formation energy": -1.454}}]}, "without_a_value": [{"methods": ["HSE06 in VASP"], "why": "Our set-up doesn't run it."}, {"methods": ["r²SCAN in ABINIT"], "why": "Our set-up doesn't run it."}, {"methods": ["OFR2 in VASP"], "why": "Our set-up doesn't run it."}]}